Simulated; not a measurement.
{"series": "Loss of X from Ir(C4H6)X as a radical, in the gas", "what_changes": "the ligand X", "about": "These values are gathered from the members' own records, and the series may have further members that aren't given here. A pair of members is compared in the methods that have both. The methods disagree on it if two put it in opposite orders, each by more than any stated margin, and it's otherwise too close to tell if one is within that margin. Signs are counted likewise. A percentage is null where the mean size is within the margin. Agreement between methods doesn't show that they're right.", "quantities": [{"quantity": "the reaction's enthalpy at 298 K, in kJ/mol", "methods_and_checks": ["Single points, in Gaussian bases, on PBE0-D3(BJ) structures, with shared vibrational and spin–orbit terms. CCSD(T) is in a triple-zeta basis, with MP2's correction to quadruple zeta. A member may never have been made. The check that follows covers only the members that are marked as within it. On 30 measured transition metals' bond enthalpies (nearly all to F, Cl or methyl, and none of them to Zr or Hf), ωB97M-V is off by a mean of 18 kJ/mol (4.8%), and passes the marks that were set beforehand."], "members": [{"member": "IrCp(C4H6) (X = Cp)", "ωB97M-V": 532.9, "PBE0-D3(BJ)": 522.0, "r²SCAN-D4": 497.9, "ωB97M(2)": 564.5, "CCSD(T)": 531.3}, {"member": "Ir(MeCp)(C4H6) (X = MeCp, methylcyclopentadienyl)", "ωB97M-V": 527.3, "PBE0-D3(BJ)": 515.0, "r²SCAN-D4": 490.4, "ωB97M(2)": 560.8, "CCSD(T)": 528.8}, {"member": "Ir(acac)(C4H6) (X = acac, acetylacetonato)", "ωB97M-V": 500.0, "PBE0-D3(BJ)": 493.3, "r²SCAN-D4": 494.7, "ωB97M(2)": 521.3, "CCSD(T)": 501.2}], "agreement": {"margin": 4.0, "all methods": {"on_each_member's_sign": {"agree": 3, "disagree": 0}, "on_each_pair's_order": {"agree": 0, "disagree": 1, "too_close_to_tell": 2}}, "PBE0-D3(BJ) against ωB97M-V": {"on_each_member's_sign": {"agree": 3, "disagree": 0}, "on_each_pair's_order": {"agree": 3, "disagree": 0}, "mean_difference": -9.97, "mean_absolute_difference_as_percent_of_the_mean_size": 1.9, "mean_absolute_difference_in_changes_between_members_as_percent_of_their_mean_size": 17.0}, "r²SCAN-D4 against ωB97M-V": {"on_each_member's_sign": {"agree": 3, "disagree": 0}, "on_each_pair's_order": {"agree": 1, "disagree": 1, "too_close_to_tell": 1}, "mean_difference": -25.7, "mean_absolute_difference_as_percent_of_the_mean_size": 4.9, "mean_absolute_difference_in_changes_between_members_as_percent_of_their_mean_size": 96.0}, "ωB97M(2) against ωB97M-V": {"on_each_member's_sign": {"agree": 3, "disagree": 0}, "on_each_pair's_order": {"agree": 2, "disagree": 0, "too_close_to_tell": 1}, "mean_difference": 28.8, "mean_absolute_difference_as_percent_of_the_mean_size": 5.5, "mean_absolute_difference_in_changes_between_members_as_percent_of_their_mean_size": 37.1}, "CCSD(T) against ωB97M-V": {"on_each_member's_sign": {"agree": 3, "disagree": 0}, "on_each_pair's_order": {"agree": 2, "disagree": 0, "too_close_to_tell": 1}, "mean_difference": 0.367, "mean_absolute_difference_as_percent_of_the_mean_size": 0.3, "mean_absolute_difference_in_changes_between_members_as_percent_of_their_mean_size": 9.4}}}]}